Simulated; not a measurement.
{"formula": "Ba3SrTa2O9", "space_group": "P6_3/mmc", "property": "barrier to an ion's migration", "of": {"ion": "Ba", "charge": 2, "mechanism": "vacancy", "path": "the easiest"}, "method": {"name": "HSE06 in a supercell, on paths from nudged elastic bands in the learned potential PET-MAD", "program": "The DFT code, with UPET 0.3.1 and ASE 3.30 for the paths", "known_error": "In our tests on 21 barriers of charged defects in insulators, nearly all of them vacancies, HSE06 missed the measured one by 0.16 eV on average and was too low in 17, where r²SCAN missed by 0.13 eV."}, "notes": ["The barrier is the least energy, above the lowest form of one isolated vacancy, at which the hops that were found join into an endless path. The energy to make the vacancy, its binding to other defects, and zero-point motion are left out.", "The supercell has 90 atoms and repeats every 10.4 Å, with the crystal's lattice held. The vacancy is made by removing Ba²⁺, against a uniform background charge, so no polaron goes with it. The lattice is r²SCAN's, and HSE06's own could give another barrier. The potential has no notion of charge, so its own energies may be those of another charge.", "The potential's own figures come from structures that the learned potential PET-MAD relaxed and DFT didn't. The potential was trained on r²SCAN, and has no notion of charge.", "HSE06 samples the supercell's whole zone with one special k-point.", "Within one search, any second potential only recalculates the energies, with no atom moved, and its figures aren't given here.", "An element's sites are numbered in the order in which the structure lists them.", "The search follows a limited number of forms and hops, and can miss a lower path.", "Fixed settings of the search for hops, unless a run says otherwise: BFGS relaxes the defect's forms to 0.015 eV/Å or for 150 steps, whichever comes first. Each hop is first relaxed halfway along, in up to 5 of the roomiest ways past the atoms in between. Only hops that may bear on a barrier, and a few more, get a band, by one of those ways. Another way gets one only if its middle lies below that band's top, so a lower way can be missed. A band starts with 5 to 9 images between its ends, and has springs of 1 eV/Å² and the improved tangent. FIRE moves it to 0.3 eV/Å or for 25 steps, and then, with its top image climbing and looser limits for the others, to 0.04 eV/Å or for 80 steps. A band that passes a resting place is split there. A top image that hasn't settled is then moved on its own, by BFGS. A hop is given up if its ends relax to other places, if over 0.12 eV/Å is left on its top image, or if an atom jumps over 2.2 Å between images. In a larger cell BFGS relaxes each form and saddle to 0.01 eV/Å or for 110 steps, with a saddle kept from moving along its unstable mode, or along its band if none is found. It counts as lost there if its fastest atom's distance to one of its 4 nearest neighbours changes by over 0.3 Å. Any band still running 120 minutes into the search is stopped, and so is any relaxation at 180 minutes.", "Fixed settings of the denser bands in PET-MAD: up to 12 hops that still have no saddle, and may decide the easiest path or the barrier that was asked for, get such bands from two starts, and keep the lower. Those have 7 to 35 images between their ends, whatever number the run has set, and springs of 5 eV/Å². FIRE moves them whole for up to 250 steps, and only then do their top images climb, by BFGS. They are given up 220 minutes into the search, and in this potential the search's other two limits on time are 180 minutes longer than usual.", "Fixed settings of DFT's correction of a hop: it takes up to 10 quasi-Newton steps, which start from the potential's force constants and move no atom over 0.2 Å. They end once the next is predicted to change the energy by under 0.02 eV, or 0.06 after the last that is allowed, and that change is added. A saddle whose first forces reach 0.15 eV/Å (rms) is also tested by a step off it, if any step is left. HSE06 takes its own such steps after the semilocal functional's, from that one's geometry and force constants wherever it has settled the cell.", "The values leave out spin–orbit coupling.", "The remaining notes are on the crystal's structure and ground state.", "A real form can lie above another if it is made at high pressure or temperature. DFT can also misrank two forms, as r²SCAN puts rutile above anatase, and hcp Co above bcc.", "In a wide-gap oxide of Ti, V, Nb, Ta, Mo or W, the gap in r²SCAN is typically 0 to 15% below the measured edge of absorption, by our tests."], "caution": "Some of these results are doubtful; see the notes after them.", "values": {"barrier_eV": 1.94, "path_crosses_the_crystal": "in the ab plane", "hops_calculated_in_DFT": [{"between": "Ba2 and Ba1", "length_Å": 4.01, "saddle_above_the_lowest_form_eV": 1.94}], "neighbours_of_the_moving_ion": {"at_the_limiting_saddle": "4 O at 2.42 to 2.70 Å, 3 more O at 3.12 to 3.25 Å and 3 Ta at 3.31 to 3.64 Å", "nearest_other_atom_there": "O at 3.53 Å", "nearest_O_there_had_they_not_moved": "1.91 to 2.43 Å", "nearest_O_when_it_is_on_its_lattice_site": "12 at 2.96 to 3.02 Å"}, "by_the_learned_potential_alone": {"barrier_without_size_correction_eV": null, "energies_along_the_limiting_hop_without_size_correction_eV": [0.0, 0.23, 0.69, 1.37, 2.02, 1.55, 1.07, 0.8, 0.66], "limiting_hop_bows_by_Å": 0.3}}, "structure": {"cell": {"a": 6.025, "c": 15.852}, "sites": [["Ba", "2b", 0, 0, 0.25], ["Ba", "4f", "1/3", "2/3", 0.1237], ["Sr", "2a", 0, 0, 0], ["Ta", "4f", "1/3", "2/3", 0.6564], ["O", "6h", 0.5178, 0.0356, 0.25], ["O", "12k", 0.1731, 0.3462, 0.6021]], "relaxed_in": "r²SCAN", "starting_structure": "a calculated one from the Materials Project"}, "ground_state": {"method": "r²SCAN", "program": "dft", "energy_above_hull_meV_per_atom": 15, "magnetic_order": "none"}, "notes_on_the_results": {"notes": ["In PET-MAD the perfect supercell is slightly unstable: relaxed from small random shifts, its atoms end up to 0.32 Å from their sites, and its energy falls by 7.7 meV per atom, or 0.70 eV in all. The hops are those of the distorted supercell, with one of each kind standing for the rest.", "As the potential relaxes it in this supercell, without DFT, the vacancy is lowest at Ba2. It is 0.66 eV higher at Ba1.", "The barrier isn't corrected for the strain between the defect and its periodic copies, which is often worth 0.1 eV. The potential's correction, from a cell of 270 atoms (18.1 Å), wasn't applied, since its energies shift there against each other by up to 0.27 eV, which is more than strain would explain, so the cell's size may matter more than usual. With the larger cell's energies, the potential's own barrier would go from 2.02 to 2.30 eV. No elastic band was run there, and its forms and saddles were only relaxed again, so one of them may have turned into another. By a sum over point charges, the charge's interaction with its copies makes the barrier too high by about 0.7 eV divided by the static permittivity, which wasn't calculated.", "For comparison, r²SCAN by the DFT code puts the limiting saddle 2.03 eV above the same form of the vacancy, in the same supercell, where HSE06 has 1.94. r²SCAN's forces were already small for the vacancy, which it left as the potential had relaxed it.", "On the vacancy as the potential had relaxed it, HSE06 found forces of 0.14 eV/Å (rms), and took 1 step, which moved atoms by up to 0.10 Å. On the saddle as r²SCAN had relaxed it, HSE06 found forces of 0.14 eV/Å (rms), and took 1 step, which moved atoms by up to 0.07 Å.", "Of 5 candidate hops, the potential has a finished band for 4. The search dropped 1 of the 5 beforehand, for lying over about 5 eV halfway or for sliding to another resting place. With no correction for the cell's size, it has the limiting hop's top at 2.02 eV. The lowest hops that this calculation left to the potential are one from Ba2 to Ba2, of 4.00 Å along c, with its top at 1.67 eV; one from Ba2 to Ba2, of 5.24 Å, at 2.61 eV; one from Ba2 to Ba2, of 6.02 Å along a, at 5.29 eV.", "HSE06's barrier was sought only for the easiest path. In the semilocal functional, the easiest path takes 2.03 eV, and joining hops into one network in all three directions takes 2.52 eV, by a calculation that rests partly on structures which only the potential relaxed.", "The potential's own barrier has no value, since the vacancy's forms shift against each other by 0.22 eV between supercells of 90 and 270 atoms. Taken as they stand, its energies give 2.02 eV in this supercell.", "The remaining notes are on the crystal's structure and ground state.", "The crystal lies 15 meV per atom above another structure of this formula, a measured one (COD 2020162) in space group P6_3/m."]}, "run_times": {"this_property": ["HSE06 single point, 5 runs: from 13 s (30 atoms, 9 k-points) to 67 s (89 atoms, 1 k-point, charged cell) on 16 vCPUs (AMD EPYC), summing to 4.3 min.", "r²SCAN single point, 4 runs: from 10 s (30 atoms, 9 k-points) to 36 s (89 atoms, 1 k-point, charged cell) on 4 vCPUs (AMD EPYC), summing to 1.9 min.", "The learned potential PET-MAD, relaxations and nudged elastic bands for a vacancy's hops, then single points of the smaller cell in PET-OMat (89 atoms, at least 4 paths, minima and saddles relaxed again with 269 atoms): 21 min on 16 vCPUs (AMD EPYC).", "The learned potential PET-MAD, finite-difference Hessian to precondition DFT's steps, 2 runs (89 atoms): 2.6 min each on 4 vCPUs (AMD EPYC).", "Together these used 7.1 vCPU-hours."]}}